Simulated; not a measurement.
{"formula": "TaF5", "space_group": "C2/m", "property": "electric field gradients and quadrupole couplings", "method": {"name": "r²SCAN+rVV10", "program": "dft", "known_error": "In our tests on 74 crystals, 83 quadrupole couplings of various elements lay typically 10% from the measured ones, and within 25% four times in five, though small ones can be far off."}, "notes": ["The gradients are for atoms at rest. Vzz is the tensor's principal value of largest size. A coupling is the size of eQVzz/h, for the isotope's tabulated quadrupole moment Q (Stone, IAEA, INDC(NDS)-0833, 2021). A site's number counts its element's sites in the structure's order.", "Spin–orbit coupling is left out, which can move the gradients at and beside Ta. In our tests it moved some heavy elements' by next to nothing, and Bi's in Bi₂Se₃ by over half.", "The remaining notes are on the crystal's structure and ground state.", "In a crystal of molecules, the gap in r²SCAN+rVV10 was typically 35 to 45% narrower than by G₀W₀ in our tests."], "values": {"sites": {"Ta1": {"Vzz_1e21_V_per_m2": -34.0, "asymmetry": 0.22, "Vzz_axis": "towards a neighbouring F", "isotope": "181Ta", "quadrupole_coupling_size_MHz": 2603, "highest_NQR_line_MHz": 555}, "Ta2": {"Vzz_1e21_V_per_m2": -32.4, "asymmetry": 0.33, "Vzz_axis": "towards a neighbouring F", "isotope": "181Ta", "quadrupole_coupling_size_MHz": 2486, "highest_NQR_line_MHz": 527}, "F1": {"Vzz_1e21_V_per_m2": 4.43, "asymmetry": 0.18}, "F2": {"Vzz_1e21_V_per_m2": 4.23, "asymmetry": 0.01}, "F3": {"Vzz_1e21_V_per_m2": 3.96, "asymmetry": 0.19}, "F4": {"Vzz_1e21_V_per_m2": 11.3, "asymmetry": 0.27}, "F5": {"Vzz_1e21_V_per_m2": 4.14, "asymmetry": 0.42}, "F6": {"Vzz_1e21_V_per_m2": 4.07, "asymmetry": 0.41}}}, "structure": {"cell": {"a": 9.354, "b": 14.147, "c": 4.857, "beta": 98.85}, "sites": [["Ta", "4g", 0, 0.2057, 0], ["Ta", "4i", 0.2628, 0, 0.7391], ["F", "4i", 0.1266, 0, 0.4163], ["F", "4i", 0.3505, 0, 0.1134], ["F", "8j", 0.1142, 0.1875, 0.3463], ["F", "8j", 0.1232, 0.0962, 0.8794], ["F", "8j", 0.1221, 0.2913, 0.8731], ["F", "8j", 0.1278, 0.4018, 0.359]], "relaxed_in": "r²SCAN+rVV10", "starting_structure": "a measured one from the Crystallography Open Database"}, "ground_state": {"method": "r²SCAN+rVV10", "program": "dft", "energy_above_hull_meV_per_atom": 0, "magnetic_order": "none"}, "notes_on_the_results": {"notes": ["By Löwdin's projections, Ta1's d orbitals hold 2.51 electrons, and dxy + dx²−y² − (dxz + dyz)/2 − dz² is −0.08, with z along the axis of Vzz; Ta2's d orbitals hold 2.51 electrons, and dxy + dx²−y² − (dxz + dyz)/2 − dz² is −0.07, with z along the axis of Vzz. These counts move charge from anions to cations, so they compare only between sites with like neighbours, and to about 0.03 electron. A positive imbalance makes Vzz more positive, but uneven p orbitals, which aren't counted, often outweigh it.", "The remaining notes are on the crystal's structure and ground state.", "Its volume ends 7% smaller than in the measured structure from which it began. The calculation leaves out thermal and zero-point expansion."]}, "run_times": {"this_property": ["r²SCAN+rVV10 single point with electric field gradients (24 atoms, 128 k-points): 14 s on 16 vCPUs (AMD EPYC).", "r²SCAN+rVV10 single point (24 atoms, 128 k-points): 16 s on 16 vCPUs (AMD EPYC).", "Together these used 8.0 vCPU-minutes."]}}